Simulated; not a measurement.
{"formula": "Y4Cu2S", "space_group": "C2/m", "property": "electric field gradients and quadrupole couplings", "method": {"name": "r²SCAN", "program": "dft", "known_error": "In our tests on 74 crystals, none a known magnet or with a U, 83 quadrupole couplings lay typically 10% from the measured ones, but small ones can be far off, and in four salts with nearly degenerate d orbitals Fe's Mössbauer splittings were mostly 1.6 to 3 times too large."}, "notes": ["The gradients are for atoms at rest. Vzz is the tensor's principal value of largest size. A coupling is the size of eQVzz/h, for the isotope's tabulated quadrupole moment Q (Stone, IAEA, INDC(NDS)-0833, 2021). A site's number counts its element's sites in the structure's order.", "The gradients are those of the magnetic state, whose order, uneven filling of the orbitals or slight distortion can give a site a gradient or an asymmetry that the structure's symmetry forbids. Where it makes a site's atoms differ, the largest is given. An NQR line leaves out the hyperfine field of that order, which would split it."], "caution": "Some of these results are doubtful; see the notes after them.", "values": {"sites": {"Y1": {"Vzz_1e21_V_per_m2": 1.33, "asymmetry": 0.07}, "Y2": {"Vzz_1e21_V_per_m2": 5.52, "asymmetry": 0.36}, "Cu": {"Vzz_1e21_V_per_m2": -5.39, "asymmetry": 0.25, "Vzz_axis": "at 20° to its shortest bond (to Cu)", "isotope": "63Cu", "quadrupole_coupling_size_MHz": 28.7, "highest_NQR_line_MHz": 14.5}, "S": {"Vzz_1e21_V_per_m2": -0.81, "asymmetry": 0.23, "isotope": "33S", "quadrupole_coupling_size_MHz": 1.36, "highest_NQR_line_MHz": 0.688}}}, "structure": {"cell": {"a": 12.991, "b": 3.818, "c": 8.271, "beta": 125.98}, "sites": [["Y", "4i", 0.0936, 0, 0.3971], ["Y", "4i", 0.3294, 0, 0.9229], ["Cu", "4i", 0.3878, 0, 0.3271], ["S", "2a", 0, 0, 0]], "relaxed_in": "r²SCAN", "starting_structure": "a calculated one from the Alexandria database"}, "ground_state": {"method": "r²SCAN", "program": "dft", "energy_above_hull_meV_per_atom": 39, "magnetic_order": "antiferromagnetic"}, "notes_on_the_results": {"notes": ["By Löwdin's projections, Cu's d orbitals hold 9.69 electrons, and dxy + dx²−y² − (dxz + dyz)/2 − dz² is 0.00, with z along the axis of Vzz. These counts move charge from anions to cations, so they compare only between sites with like neighbours, and to about 0.03 electron. A positive imbalance makes Vzz more positive, but uneven p orbitals, which aren't counted, often outweigh it.", "At Y1, Y2 and S, a coarser mesh of k-points may change the gradient by up to a quarter, or by 0.04 × 10²¹ V/m² where it is small.", "The remaining notes are on the crystal's structure and ground state.", "Only some starts reach its moments, and DFT often gives such a metal moments that the real one lacks, so this one's may not be real."]}, "run_times": {"this_property": ["r²SCAN single point with electric field gradients, 2 runs (14 atoms, spin-polarised): 52 s (324 k-points) and 1.8 min (576 k-points) on 16 vCPUs (AMD EPYC).", "r²SCAN single point (14 atoms, 324 k-points, spin-polarised): 68 s on 16 vCPUs (AMD EPYC).", "Together these used 60 vCPU-minutes."]}}